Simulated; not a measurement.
{"formula": "Sr2Zn3Si", "space_group": "Fmmm", "property": "electric field gradients and quadrupole couplings", "method": {"name": "r²SCAN", "program": "dft", "known_error": "In our tests on 74 crystals, 83 quadrupole couplings of various elements lay typically 10% from the measured ones, and within 25% four times in five, though small ones can be far off."}, "notes": ["The gradients are for atoms at rest. Vzz is the tensor's principal value of largest size. A coupling is the size of eQVzz/h, for the isotope's tabulated quadrupole moment Q (Stone, IAEA, INDC(NDS)-0833, 2021). A site's number counts its element's sites in the structure's order."], "caution": "Some of these results are doubtful; see the notes after them.", "values": {"sites": {"Sr1": {"Vzz_1e21_V_per_m2": 2.62, "asymmetry": 0.52, "isotope": "87Sr", "quadrupole_coupling_size_MHz": 19.3, "highest_NQR_line_MHz": 3.14}, "Sr2": {"Vzz_1e21_V_per_m2": 1.85, "asymmetry": 0.09, "isotope": "87Sr", "quadrupole_coupling_size_MHz": 13.6, "highest_NQR_line_MHz": 2.27}, "Zn1": {"Vzz_1e21_V_per_m2": 10.2, "asymmetry": 0.22, "Vzz_axis": "along a", "isotope": "67Zn", "quadrupole_coupling_size_MHz": 30.1, "highest_NQR_line_MHz": 8.96}, "Zn2": {"Vzz_1e21_V_per_m2": 7.68, "asymmetry": 0.26, "Vzz_axis": "along a", "isotope": "67Zn", "quadrupole_coupling_size_MHz": 22.7, "highest_NQR_line_MHz": 6.71}, "Si": {"Vzz_1e21_V_per_m2": -0.4, "asymmetry": 0.12}}}, "structure": {"cell": {"a": 8.768, "b": 8.828, "c": 15.126}, "sites": [["Sr", "8f", 0.25, 0.25, 0.25], ["Sr", "8g", 0.2381, 0, 0], ["Zn", "8i", 0, 0, 0.1713], ["Zn", "16m", 0, 0.2417, 0.4162], ["Si", "8i", 0, 0, 0.3341]], "relaxed_in": "r²SCAN", "starting_structure": "a calculated one from the Alexandria database"}, "ground_state": {"method": "r²SCAN", "program": "dft", "energy_above_hull_meV_per_atom": 34, "magnetic_order": "none"}, "notes_on_the_results": {"notes": ["At Sr1, Sr2 and Si, a coarser mesh of k-points may change the gradient by up to a quarter, or by 0.04 × 10²¹ V/m² where it is small."]}, "run_times": {"this_property": ["r²SCAN single point with electric field gradients (12 atoms, 600 k-points): 16 s on 16 vCPUs (AMD EPYC).", "r²SCAN single point with electric field gradients (12 atoms, 288 k-points): 29 s on 4 vCPUs (AMD EPYC).", "Together these used 6.2 vCPU-minutes."]}}